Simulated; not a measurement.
{"material": "amorphous SiO₂/largely crystalline HfO₂ with an oxide layer of Ga", "family": "dipole layers between amorphous silica and largely crystalline hafnia", "design": {"dopant": "Ga", "codopant": null, "share": 50}, "added_cations_1e14_per_cm2": {"Ga": 7.26}, "method": "Learned potentials made this structure. NEP89 quenched the two films, and PET-MAD relaxed them, and then, with every mass set to 25 u, melted the middle of the stack at 5000 K, held it at 3200 K for 4.5 ps, cooled it to 1400 K in 9 ps and then to 100 K, and relaxed it. r²SCAN at 500 eV (PAW, Γ point, dipole correction) then relaxed it for up to 12 steps, towards 0.12 eV/Å. Atoms tagged 0 stayed where the potentials put them, and those tagged 2 moved as one body. The undoped stacks' and crystalline oxides' values were calculated beforehand in the DFT code, with the same PAW files. A threshold shift is the vacuum step of a blank, which is the same stack with a layer of HfO₂, less this stack's.", "check_against_measurements": "This method missed its check: for six elements, differences between mean shifts were 0.32 V off, where 0.25 was allowed and predicting no change gives 0.44. That supports a large change's direction, and not its size. The other quantities are unchecked. No measured shift was compared for Ga.", "limits": "There is no silicon channel, gate metal or fixed charge, and the layer was put at the interface by hand. The potentials have no explicit long-range electrostatics. PET-MAD's energies favour large dipoles more than r²SCAN's do, so it probably exaggerates differences between layers. The slab's free faces can set its gap. The melt's height is fixed by an assumed volume for each oxide, which the added thickness mostly repeats.", "note": "This is one small glass. Its step scatters from glass to glass by 0.6 to 1.2 V, depending on the layer, so only the mean of many is a prediction. A state's shares are as the DFT code divides it among the atoms, and another division would give other shares.", "zero_of_the_shifts": "The blank only adds HfO₂ to HfO₂, which should shift nothing, yet its vacuum step lies 0.26 ± 0.05 V from that of the stack with no layer, for an unknown cause. So the zero of these shifts is unsure by about that much, and those from the blank were mostly more negative than the measured ones.", "threshold_shift_of_all_cells_V": {"mean": 0.137, "standard_error": 0.067, "cells": 128, "mean_from_the_stack_with_no_layer": 0.402}, "r2SCAN": {"vacuum_step_hafnia_less_silica_eV": -2.462, "slab_gap_eV": 3.615, "highest_filled_state_shares": {"O": 0.95, "Si": 0.02, "Hf": 0.0, "Ga": 0.02}, "lowest_empty_state_shares": {"O": 0.39, "Si": 0.0, "Hf": 0.61, "Ga": 0.0}, "threshold_shift_V": 0.844, "largest_force_left_eV_per_angstrom": 0.12, "dopants": {"Ga": {"effective_coordination_number": 4.05, "oxygen_bond_angstrom": 1.863, "share_of_its_oxygens_on_Si": 0.5, "share_of_its_oxygens_on_Hf": 0.5}}, "Si_O_Si_bridges": 41, "oxygens_on_one_Si": 14, "O_O_bonds": 0}, "structure_from_the_learned_potentials": {"cell_angstrom": [10.5, 10.5, 29.0], "elements": "O O O O O O Si Si O Si Si O Si Si O O O Si O O O O O Si O Si O O O O O O Si O O Si Si Si O Si O O O O Si O O O Si O O Si Si Si O Si O O O Si O Si O O O Si O O O Si O O O Hf O Hf O O Hf O O O O O Hf Hf O O O O O O Hf O Hf O O O O Hf O O O O O O Hf Hf Hf Hf O O Hf O O O Hf Hf O O O Hf O O O Hf Hf Hf O Hf O O O Hf Hf O O Hf O O O O O Hf Ga O O Ga O Ga Ga Ga O Ga O O O O Ga O O Ga O O", "tags": "01001011010111000000111110000110010111011001010100001110001000111111111121122112221212221211211211112221111212112222212221212222212112111211211111111111111111111111", "positions_angstrom": [[6.141, 8.973, 7.652], [9.776, 5.628, 11.183], [9.391, 1.949, 9.412], [10.166, 5.298, 6.606], [0.807, 7.557, 10.096], [6.963, 2.756, 8.764], [8.364, 3.185, 9.528], [0.934, 10.181, 13.647], [1.742, 6.793, 5.834], [4.162, 9.652, 11.014], [8.683, 5.002, 7.212], [8.872, 0.728, 11.565], [8.32, 4.987, 11.601], [3.568, 3.747, 14.364], [5.403, 3.307, 6.806], [3.148, 7.397, 8.01], [1.824, 9.548, 8.335], [3.17, 6.574, 6.606], [3.683, 3.306, 8.784], [4.172, 9.455, 9.401], [5.595, 9.409, 11.727], [7.04, 5.371, 10.663], [7.434, 9.902, 13.94], [3.012, 3.959, 10.188], [3.048, 8.66, 11.653], [0.199, 6.823, 6.356], [8.494, 9.266, 6.928], [4.538, 7.1, 5.877], [6.724, 8.22, 5.356], [3.891, 0.707, 11.347], [3.651, 2.31, 13.555], [7.877, 6.436, 6.99], [0.592, 8.653, 8.922], [1.712, 4.96, 9.946], [10.077, 9.801, 9.405], [9.028, 0.446, 9.944], [2.124, 7.777, 12.664], [6.367, 9.894, 15.098], [7.638, 0.006, 9.166], [6.216, 7.954, 12.024], [5.732, 7.293, 13.506], [3.407, 5.007, 6.857], [8.854, 4.558, 8.785], [1.625, 6.348, 12.126], [5.357, 8.448, 6.295], [6.442, 3.18, 16.569], [4.016, 9.436, 6.637], [8.054, 2.03, 14.079], [8.147, 7.855, 6.146], [7.968, 3.675, 6.526], [6.979, 1.038, 6.819], [7.304, 10.127, 7.639], [2.953, 1.661, 12.228], [5.501, 5.629, 10.282], [6.779, 8.722, 16.176], [4.506, 4.257, 7.773], [0.11, 7.644, 7.758], [5.345, 5.358, 8.686], [6.424, 0.776, 16.039], [3.329, 9.028, 8.085], [9.567, 7.525, 5.378], [6.842, 2.643, 7.154], [7.913, 5.164, 13.138], [10.324, 2.647, 13.126], [0.807, 8.74, 12.914], [9.185, 1.484, 13.044], [4.273, 4.745, 10.9], [1.72, 0.737, 12.724], [5.385, 7.131, 10.858], [0.797, 6.066, 10.771], [4.868, 9.756, 14.57], [2.482, 2.829, 11.208], [10.397, 3.498, 23.642], [3.331, 9.126, 17.771], [9.351, 7.589, 14.712], [10.396, 10.188, 22.116], [5.146, 9.07, 21.829], [4.524, 2.449, 18.402], [5.139, 6.416, 19.556], [5.145, 6.348, 21.63], [5.146, 3.818, 21.82], [6.894, 3.499, 23.639], [3.334, 5.126, 19.903], [8.646, 9.073, 21.824], [5.263, 1.017, 19.563], [6.896, 4.937, 22.11], [10.398, 6.304, 23.582], [10.394, 1.055, 23.593], [7.016, 10.42, 19.976], [1.645, 9.068, 21.825], [10.446, 5.18, 19.9], [8.952, 7.551, 17.731], [1.645, 7.596, 23.213], [10.386, 10.396, 19.986], [3.363, 4.124, 17.948], [8.647, 3.823, 21.827], [1.619, 5.2, 17.82], [8.594, 4.876, 17.988], [10.248, 2.445, 19.489], [7.046, 9.08, 18.062], [5.154, 1.097, 21.632], [8.646, 6.351, 21.627], [3.393, 8.744, 23.644], [3.596, 7.696, 19.354], [1.34, 0.015, 17.895], [6.826, 7.539, 19.286], [8.852, 6.277, 16.024], [1.646, 2.349, 23.218], [8.719, 6.291, 19.495], [5.145, 7.597, 23.216], [3.572, 0.584, 16.709], [8.939, 2.237, 17.337], [10.398, 4.935, 22.11], [3.396, 6.302, 23.585], [1.65, 6.346, 21.627], [10.394, 8.746, 23.64], [3.396, 10.182, 22.115], [10.384, 9.011, 18.401], [6.895, 6.305, 23.584], [6.896, 8.746, 23.642], [8.647, 1.103, 21.632], [1.487, 1.218, 19.565], [1.648, 3.816, 21.823], [6.939, 5.129, 20.001], [3.397, 3.496, 23.64], [3.397, 4.934, 22.11], [8.645, 7.601, 23.212], [5.147, 2.351, 23.214], [3.398, 1.054, 23.585], [8.617, 1.293, 19.33], [1.642, 1.096, 21.635], [0.84, 2.478, 16.084], [3.728, 3.323, 16.002], [6.896, 10.189, 22.117], [10.493, 3.617, 17.706], [1.923, 2.764, 18.412], [7.048, 5.822, 15.699], [8.646, 2.35, 23.219], [5.221, 9.91, 18.308], [6.935, 2.4, 19.286], [6.9, 1.056, 23.592], [1.537, 7.972, 17.947], [9.846, 0.078, 13.725], [1.625, 6.503, 19.425], [1.839, 0.97, 16.266], [2.096, 4.351, 14.214], [4.804, 4.667, 13.985], [0.495, 3.583, 14.537], [3.321, 0.24, 19.938], [6.824, 4.009, 18.221], [4.346, 8.036, 14.734], [6.361, 5.548, 14.048], [5.2, 5.102, 18.052], [7.796, 2.133, 15.862], [8.367, 3.415, 11.134], [10.022, 4.612, 15.79], [8.713, 10.204, 17.998], [1.499, 10.103, 15.136], [4.93, 1.907, 16.547], [4.084, 7.897, 16.551], [2.82, 7.489, 14.055], [8.703, 8.708, 13.472], [10.361, 7.672, 19.861], [7.836, 7.953, 12.015]]}, "structure_after_r2SCAN": {"cell_angstrom": [10.5, 10.5, 29.0], "elements": "O O O O O O Si Si O Si Si O Si Si O O O Si O O O O O Si O Si O O O O O O Si O O Si Si Si O Si O O O O Si O O O Si O O Si Si Si O Si O O O Si O Si O O O Si O O O Si O O O Hf O Hf O O Hf O O O O O Hf Hf O O O O O O Hf O Hf O O O O Hf O O O O O O Hf Hf Hf Hf O O Hf O O O Hf Hf O O O Hf O O O Hf Hf Hf O Hf O O O Hf Hf O O Hf O O O O O Hf Ga O O Ga O Ga Ga Ga O Ga O O O O Ga O O Ga O O", "tags": "01001011010111000000111110000110010111011001010100001110001000111111111121122112221212221211211211112221111212112222212221212222212112111211211111111111111111111111", "positions_angstrom": [[6.141, 8.973, 7.652], [9.789, 5.626, 11.154], [9.391, 1.949, 9.412], [10.166, 5.298, 6.606], [0.825, 7.556, 10.089], [6.963, 2.756, 8.764], [8.366, 3.182, 9.52], [1.007, 10.11, 13.528], [1.742, 6.793, 5.834], [4.234, 9.628, 10.998], [8.683, 5.002, 7.212], [8.886, 0.679, 11.524], [8.355, 4.969, 11.604], [3.643, 3.696, 14.223], [5.403, 3.307, 6.806], [3.148, 7.397, 8.01], [1.824, 9.548, 8.335], [3.17, 6.574, 6.606], [3.683, 3.306, 8.784], [4.172, 9.455, 9.401], [5.692, 9.408, 11.658], [6.978, 5.305, 10.788], [7.485, 9.868, 13.777], [2.991, 3.965, 10.155], [3.163, 8.61, 11.67], [0.199, 6.823, 6.356], [8.494, 9.266, 6.928], [4.538, 7.1, 5.877], [6.724, 8.22, 5.356], [3.963, 0.687, 11.295], [3.71, 2.245, 13.456], [7.877, 6.436, 6.99], [0.592, 8.653, 8.922], [1.679, 4.932, 9.874], [10.077, 9.801, 9.405], [9.032, 0.441, 9.911], [2.198, 7.698, 12.61], [6.412, 9.833, 14.925], [7.638, 0.006, 9.166], [6.296, 7.939, 11.908], [5.808, 7.241, 13.376], [3.407, 5.007, 6.857], [8.854, 4.558, 8.785], [1.686, 6.285, 12.05], [5.357, 8.448, 6.295], [6.522, 3.102, 16.396], [4.016, 9.436, 6.637], [8.11, 1.986, 13.955], [8.147, 7.855, 6.146], [7.968, 3.675, 6.526], [6.979, 1.038, 6.819], [7.304, 10.127, 7.639], [2.988, 1.624, 12.133], [5.485, 5.623, 10.276], [6.838, 8.639, 15.969], [4.506, 4.257, 7.773], [0.11, 7.644, 7.758], [5.345, 5.358, 8.686], [6.496, 0.692, 15.896], [3.329, 9.028, 8.085], [9.567, 7.525, 5.378], [6.842, 2.643, 7.154], [8.042, 5.147, 13.172], [10.403, 2.575, 13.018], [0.878, 8.666, 12.817], [9.254, 1.429, 12.959], [4.216, 4.793, 10.883], [1.762, 0.682, 12.606], [5.442, 7.164, 10.734], [0.806, 6.049, 10.721], [4.906, 9.693, 14.426], [2.49, 2.807, 11.156], [10.494, 3.335, 23.412], [3.412, 9.036, 17.598], [9.409, 7.564, 14.558], [10.492, 10.025, 21.886], [5.243, 8.907, 21.599], [4.621, 2.345, 18.24], [5.22, 6.317, 19.336], [5.242, 6.185, 21.4], [5.243, 3.655, 21.59], [6.99, 3.336, 23.409], [3.435, 5.0, 19.706], [8.742, 8.91, 21.593], [5.358, 0.867, 19.34], [6.992, 4.774, 21.88], [10.495, 6.141, 23.351], [10.49, 0.892, 23.363], [7.123, 10.266, 19.753], [1.741, 8.905, 21.594], [10.541, 5.014, 19.656], [9.032, 7.415, 17.511], [1.742, 7.433, 22.983], [10.478, 10.232, 19.768], [3.453, 4.008, 17.77], [8.743, 3.66, 21.597], [1.725, 5.101, 17.615], [8.674, 4.742, 17.802], [10.339, 2.284, 19.311], [7.144, 8.937, 17.848], [5.25, 0.934, 21.402], [8.742, 6.187, 21.397], [3.489, 8.581, 23.414], [3.662, 7.576, 19.186], [1.413, -0.096, 17.684], [6.928, 7.395, 19.086], [8.926, 6.175, 15.784], [1.742, 2.186, 22.988], [8.802, 6.16, 19.266], [5.242, 7.434, 22.986], [3.669, 0.507, 16.572], [9.032, 2.12, 17.175], [10.494, 4.772, 21.88], [3.493, 6.138, 23.355], [1.747, 6.182, 21.397], [10.491, 8.582, 23.41], [3.492, 10.019, 21.885], [10.468, 8.869, 18.17], [6.992, 6.142, 23.354], [6.993, 8.583, 23.412], [8.743, 0.94, 21.402], [1.57, 1.079, 19.35], [1.744, 3.653, 21.593], [7.018, 4.973, 19.783], [3.494, 3.332, 23.41], [3.493, 4.771, 21.88], [8.742, 7.437, 22.982], [5.244, 2.188, 22.984], [3.495, 0.89, 23.355], [8.709, 1.147, 19.102], [1.738, 0.933, 21.405], [0.953, 2.401, 15.947], [3.815, 3.246, 15.846], [6.993, 10.025, 21.887], [10.578, 3.531, 17.572], [2.019, 2.667, 18.282], [7.08, 5.809, 15.624], [8.743, 2.187, 22.989], [5.321, 9.75, 18.126], [7.027, 2.245, 19.08], [6.997, 0.893, 23.362], [1.638, 7.862, 17.751], [9.922, 0.017, 13.641], [1.723, 6.385, 19.206], [1.949, 0.897, 16.094], [2.176, 4.303, 14.079], [4.886, 4.603, 13.846], [0.595, 3.506, 14.409], [3.411, 0.077, 19.71], [6.897, 3.893, 18.052], [4.426, 7.957, 14.601], [6.418, 5.511, 13.969], [5.276, 5.003, 17.851], [7.879, 2.049, 15.723], [8.396, 3.406, 11.127], [10.097, 4.504, 15.645], [8.805, 10.066, 17.765], [1.612, 10.01, 14.998], [5.018, 1.83, 16.367], [4.204, 7.8, 16.419], [2.878, 7.375, 14.003], [8.778, 8.698, 13.327], [10.442, 7.521, 19.632], [7.913, 7.91, 11.892]]}, "run_times": ["melt and quench of 2 cells with the learned potential PET-MAD, 64 runs (164 atoms): 2,658 to 6,344 s each on 4 vCPUs (AMD EPYC, Intel Xeon).", "r²SCAN relaxation, 128 runs (164 atoms): 89 to 1,094 s each on 16 vCPUs (AMD EPYC, Intel Xeon).", "HSE06 single point, 4 runs (164 atoms): 358 to 728 s each on 16 vCPUs (AMD EPYC, Intel Xeon)."]}